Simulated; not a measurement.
{"formula": "SrAuF6", "space_group": "P-1", "property": "effective masses", "method": {"name": "r²SCAN without spin–orbit coupling or phonons, as the bare bands' conductivity masses, averaged over each edge's carriers at 300 K", "program": "The DFT code and BoltzTraP2 26.3.1"}, "notes": ["A carrier's mass is the harmonic mean over directions.", "The distance to the next band is the least at one k-point, among the states within 0.1 eV of the edge.", "Spin–orbit coupling on its heavy atoms can change the masses markedly.", "The moments are held in their order, which a real crystal may have lost at 300 K. Another order, even of nearly the same energy, can halve or double a heavy mass.", "Values are capped at 50 mₑ. A heavier mass is only rough, and the interpolation's noise can make it far too light.", "The remaining notes are on the crystal's structure and ground state.", "r²SCAN can choose the wrong magnetic order, or give one to a crystal that really has none."], "caution": "Some of these results are doubtful; see the notes after them.", "structure": {"cell": {"a": 4.471, "b": 4.907, "c": 6.111, "alpha": 99.79, "beta": 126.61, "gamma": 83.1}, "sites": [["Sr", "1a", 0, 0, 0], ["Au", "1g", 0, 0.5, 0.5], ["F", "2i", 0.1181, 0.5644, 0.2558], ["F", "2i", 0.2821, 0.1549, 0.5413], ["F", "2i", 0.4177, 0.7561, 0.8645]], "relaxed_in": "r²SCAN", "starting_structure": "a calculated one from the Alexandria database"}, "values": {"electron_mass_mₑ": 25, "electron_masses_by_direction_mₑ": {"at 6° from [011]": 16, "at 11° from [01−1]": 36, "at 6° from the normal to the bc plane": 39}, "electron_density_of_states_mass_mₑ": 21, "effective_density_of_conduction_states_at_300_K_per_cm3": 2.5e+21, "distance_to_the_next_conduction_band_of_its_spin_eV": 0.14, "hole_mass_mₑ": 12, "hole_masses_by_direction_mₑ": {"at 4° from [111]": 5.0, "at 7° from [11−1]": 28, "at 26° from [1−10]": "over 50"}, "hole_density_of_states_mass_mₑ": 17, "effective_density_of_valence_states_at_300_K_per_cm3": 1.7e+21, "distance_to_the_next_valence_band_of_its_spin_eV": 1.18}, "ground_state": {"method": "r²SCAN", "program": "dft", "energy_above_hull_meV_per_atom": 26, "magnetic_order": "antiferromagnetic"}, "notes_on_the_results": {"notes": ["Holes: 5.03 mₑ at 4° from [111], 27.8 at 7° from [11−1] and 130 at 26° from [1−10], with a harmonic mean of 12.4. Their density-of-states mass, with all bands and valleys, is 16.8 mₑ. At the edge's own wavevector, the next band of its spin lies 1.29 eV lower. Among the states within 0.1 eV of the edge, that vertical distance falls to about 1.18 eV.", "The gap of these bands, 1.21 eV, is well under HSE06's, 2.58, so their edges may be other states than the real ones, or have other shapes.", "The magnetic cell is twice as large as the crystal's primitive cell. That folds the bands, so the next band can be the same one, brought from another wavevector.", "The remaining notes are on the crystal's structure and ground state.", "The crystal's relaxation moved far from the starting structure.", "Without a U, the gap in r²SCAN of a compound with moments on an open d shell can be several times too narrow."], "on_the_method": {"known_error": "We have no test on magnets or on bands as narrow as its electrons' and holes', whose masses depend strongly on the functional, and whose real carriers often hop as small polarons."}}, "run_times": {"this_property": ["r²SCAN single point with band energies, 5 runs (16 atoms, 192 k-points, spin-polarised): from 20 s (bands at 1 k-point) to 45 s (bands at 320 k-points) on 16 vCPUs (AMD EPYC), summing to 2.6 min.", "BoltzTraP2, band interpolation and Boltzmann transport (16 atoms, 8 bands, 401 irreducible k-points): 5 s on 4 vCPUs (AMD EPYC).", "Together these used 41 vCPU-minutes."]}}